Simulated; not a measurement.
{"formula": "LaCuF5", "space_group": "C2/c", "property": "band gap and magnetic moments under pressure", "method": {"name": "r²SCAN, from cells of slightly less and more volume with the shape and atoms relaxed, at 0 K", "program": "dft", "known_error": "In our tests of r²SCAN on nine mostly stiff crystals without moments, the gap's dE/d ln V was on average 1.0 eV from the measured one and its dE/dP 7 meV per GPa, though a soft crystal's error per GPa can be many times that, and those tests say nothing of a magnet's slopes."}, "notes": ["The remaining notes are on the crystal's structure and ground state.", "r²SCAN can choose the wrong magnetic order, or give one to a crystal that really has none."], "caution": "Some of these results are doubtful; see the notes after them.", "values": {"gap_slope_with_pressure_meV_per_GPa": null, "gap_slope_with_log_volume_eV": null, "least_direct_gap_slope_with_log_volume_eV": null, "log_moment_slope_with_log_volume": 0.06, "hydrostatic_bulk_modulus_GPa": 61.0}, "structure": {"cell": {"a": 9.134, "b": 7.031, "c": 7.74, "beta": 114.53}, "sites": [["La", "4e", 0, 0.4384, 0.25], ["Cu", "4a", 0, 0, 0], ["F", "4e", 0, 0.0898, 0.25], ["F", "8f", 0.0185, 0.3141, 0.9684], ["F", "8f", 0.2219, 0.0335, 0.6158]], "relaxed_in": "r²SCAN", "starting_structure": "a calculated one from the Alexandria database"}, "ground_state": {"method": "r²SCAN", "program": "dft", "energy_above_hull_meV_per_atom": 106, "band_gap_eV": 1.48, "magnetic_order": "antiferromagnetic"}, "notes_on_the_results": {"notes": ["With 2% less and more volume (steps of 0.02 in ln V), and the shape and atoms relaxed, in the same magnetic order, the pressure changes by +1.10 and −1.34 GPa, which is a bulk modulus of 61.0 GPa. Each 1% of volume changes a by 0.26%, b by 0.60% and c by 0.17%, and the angles too.", "The r²SCAN gap changes by −20 meV when squeezed and by +33 meV when stretched. Those make no single slope. The squeezed side alone gives a dE/d ln V of 0.98 eV and the stretched side 1.66, and neither counts as a result.", "The least direct gap changes by −10 meV when squeezed and by +28 meV when stretched. Those make no single slope. The squeezed side alone gives a dE/d ln V of 0.51 eV and the stretched side 1.39, and neither counts as a result.", "The integral of the spin density's size, which is 0.14 μB per atom, changes by −0.17% when squeezed and by +0.07% when stretched, so d ln m/d ln V is 0.06.", "Its elastic constants didn't settle whether the structure is mechanically stable, and these results are for it with its symmetry kept.", "The remaining notes are on the crystal's structure and ground state.", "Without a U, the gap in r²SCAN of a compound with moments on an open d shell can be several times too narrow."]}, "run_times": {"this_property": ["r²SCAN relaxation in a fixed cell, 9 runs (14 atoms, 192 k-points, spin-polarised): from 20 s (1 step) to 3.4 min (6 steps) on 16 vCPUs, summing to 11 min.", "r²SCAN single point with band energies, 3 runs (14 atoms, 192 k-points, bands at 95 k-points, spin-polarised): 25 to 56 s each on 16 vCPUs (Intel Xeon), summing to 1.8 min.", "Together these used 3.3 vCPU-hours."]}}